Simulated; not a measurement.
{"formula": "BaPt2Ge2", "space_group": "Cmcm", "property": "optical response and colour of a metal", "method": {"name": "r²SCAN", "program": "dft", "known_error": "In our tests on 21 metals, its reflectance near 633 nm missed the measured one by 4 percentage points in the median, but by 19 to 28 in copper, TiN and AuAl₂, and in an earlier test by 38 in VN."}, "notes": ["The spectrum is that of independent particles, without local fields or spin–orbit coupling. The free electrons' damping isn't calculated, but taken as 0.1 eV. The transitions between bands are smeared by 0.1 eV, and their lifetimes, which would smooth peaks and dips, are left out.", "A reflectance is a flat surface's at normal incidence, and the colour is that of its mirror reflection in daylight. They and ε are means over polarisations. The film is free-standing and has that mean ε, and the sunlight is AM1.5G. The sphere is far smaller than the wavelength, and a value for a range is a mean over photon energy.", "The lowest plasmon is taken as the first energy at which ε₁ rises through zero with an ε₂ under 2, or under 5 if that zero is sharp. The strongest peak of energy loss can lie far higher. Over 8 eV ε₁ often grazes zero, so the plasmon can be many eV wide, and another zero could have counted. Its energy hasn't been tested against measurement."], "values": {"unscreened_plasma_energy_of_free_electrons_eV": 2.77, "least_unscreened_plasma_energy_over_polarisations_eV": 2.49, "polarisation_of_plasmon_and_onset": "along c", "lowest_plasmon_eV": 12.57, "interband_onset_eV": null, "reflectance_percent": {"450 nm": 40, "550 nm": 48, "633 nm": 52, "650 nm": 52}, "permittivity_at_633_nm": {"ε1": 1.2, "ε2": 22}, "interband_ε2": {"0.5 eV": 12, "0.75 eV": 12, "1 eV": 14, "1.25 eV": 15, "1.5 eV": 17, "2 eV": 21, "3 eV": 11, "5 eV": 6.0}, "colour_CIELAB": {"L*": 75, "a*": 1, "b*": 8, "C*": 8}, "sunlight_absorbed_by_an_opaque_piece_percent": 54, "daylight_through_a_10_nm_film_percent": 29, "width_of_hyperbolic_range_eV": 0.0, "absorption_of_a_small_sphere_in_water_um2_per_um3": {"400 to 700 nm": 17, "700 to 1350 nm": 4.7}, "mean_interband_ε2_from_800_to_2500_nm": 14}, "structure": {"cell": {"a": 7.088, "b": 5.69, "c": 11.48}, "sites": [["Ba", "4c", 0, 0.2156, 0.25], ["Pt", "8e", 0.2089, 0, 0], ["Ge", "8f", 0, 0.3061, 0.5845]], "relaxed_in": "r²SCAN", "starting_structure": "a calculated one, made by putting other elements into a structure from the Materials Project or the Crystallography Open Database and relaxing it with the learned potential PET-OMat"}, "ground_state": {"method": "r²SCAN", "program": "dft", "energy_above_hull_meV_per_atom": 20, "magnetic_order": "none"}, "notes_on_the_results": {"notes": ["The free electrons' plasma energy is 2.77 eV (2.9 along a, 2.5 along b and 2.9 along c). The plasmon is given for light polarised along c, where the crystal conducts best. That polarisation's ε₁ first rises through zero at 0.74 eV, but with an ε₂ of 15 that is too damped to count as a plasmon. The lowest zero that is sharp, or has little loss, is the plasmon at 12.57 eV.", "Up to 8 eV, the mean ε₂ of the transitions between bands has a local peak of 26 at 1.8 eV. For light polarised along c, the ε₂ of the transitions between bands is already over 1 at 0.3 eV, the lowest energy that is looked at, so no onset is given. A clear window, in which it stays under 1 just above the plasmon, is looked for only where the plasmon lies under 5 eV.", "At 633 nm, by axis, ε is −6.2 + 35i along a, 7.5 + 22i along b and 2.3 + 10i along c. Depending on the polarisation, it reflects 65% along a, 51% along b and 38% along c, a contrast of 27 points.", "The absorption of a small sphere of it in water has no strong, clear peak between 0.5 and 5 eV, but rises to 60 μm² per μm³ by 5 eV. The sphere's plasmon needs ε₁ near −3.5 and a small ε₂.", "From 3.48 eV to 6.86 eV, ε₁ is negative for one polarisation and positive for another, and that is the widest of several such stretches. But to count as hyperbolic it has to be larger in size than ε₂ in both, and no such range is 0.05 eV wide. Within that stretch it comes nearest at 4.24 eV, where ε is −1.8 + 10i along a, −2.4 + 7.6i along b and 2.5 + 6.2i along c.", "The remaining notes are on the crystal's structure and ground state.", "The crystal lies 20 meV per atom above another structure of this formula, one from OQMD in space group C2/c."]}, "run_times": {"this_property": ["r²SCAN single point with independent-particle optics (10 atoms, 256 k-points, 128-point k-mesh for the optics, 171 bands, k·p interpolation between the k-points): 2.9 min on 4 vCPUs (AMD EPYC)."]}}